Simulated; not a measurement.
{"formula": "Ba2Ru2Si2C", "space_group": "C2/m", "property": "relaxed structure and formation energy", "method": {"name": "r²SCAN", "program": "dft", "known_error": "On alloys and other crystals with few anions or none in our tests, it missed measured formation enthalpies by 0.05 eV per atom and volumes by 1.5% on average. Its competing phases and elements may have used any of our builds. Put on one zero, their energies agreed within 0.13 meV per atom in nine of ten, but about one magnetic run in fifty ended in another state."}, "notes": ["A learned potential took the relaxation's first steps, and DFT finished it. No distortion of lower symmetry was looked for, except any that an order of spins or orbitals brings, so the crystal may be unstable against one.", "The hull is built from a list of measured and predicted phases of these elements, in the same method. Most of those were relaxed by a learned potential and then loosely by DFT, which in a few left the potential's cell as it was.", "In our tests the cohesive energies of 22 transition metals missed by 0.4 eV per atom on average, and a compound carries its elements' errors in proportion.", "The states at the Fermi level are averaged over about 0.1 eV.", "Our list of phases has no other structure of this formula, so none was compared."], "structure": {"cell": {"a": 11.604, "b": 4.19, "c": 7.835, "beta": 124.46}, "sites": [["Ba", "4i", 0.4396, 0, 0.6796], ["Ru", "4i", 0.1821, 0, 0.0661], ["Si", "4i", 0.2093, 0, 0.7866], ["C", "2a", 0, 0, 0]], "relaxed_in": "r²SCAN", "before_relaxation": {"source": "a calculated one from the Alexandria database", "space_group": "C2/m", "cell": {"a": 11.688, "b": 4.216, "c": 7.868, "beta": 124.76}, "sites": [["Ba", "4i", 0.4391, 0, 0.6802], ["Ru", "4i", 0.183, 0, 0.0679], ["Si", "4i", 0.2074, 0, 0.7845], ["C", "2a", 0, 0, 0]]}}, "values": {"formation_energy_eV_per_atom": -0.5, "energy_above_hull_meV_per_atom": 58, "cohesive_energy_eV_per_atom": 5.3, "band_gap_eV": 0.0, "states_at_fermi_level_per_eV_per_atom": 0.32, "unenhanced_sommerfeld_coefficient_mJ_per_K2_per_mol_of_atoms": 0.76, "density_g_per_cm3": 5.76, "volume_Å3_per_atom": 22.43, "magnetic_order": "none", "dimensions_of_bonding": 3, "is_polar": false, "nearest_neighbours_Å": {"Ru–C": 1.87, "Ru–Si": 2.38, "Ba–C": 3.03}, "neighbours": {"Ba": "2 C at 3.03 Å, 5 Si (1 at 3.22, 2 at 3.45 and 2 at 3.68 Å) and 5 Ru (2 at 3.44, 1 at 3.65 and 2 at 3.68 Å) [1 more Si at 3.85 Å]", "Ru": "1 C at 1.87 Å, 3 Si at 2.38 Å, 2 Ru at 3.13 Å and 5 Ba (2 at 3.44, 1 at 3.65 and 2 at 3.68 Å)", "Si": "3 Ru at 2.38 Å, 5 Ba (1 at 3.22, 2 at 3.45 and 2 at 3.68 Å) and 2 Si at 3.59 Å [1 more Ba at 3.85 Å]", "C": "2 Ru at 1.87 Å (180° apart) and 4 Ba at 3.03 Å [CRu₂Ba₄ octahedron, uneven bonds, angles 86 to 94°]"}, "shortest_distances_of_other_pairs_Å": {"Ba–Ba": 3.79}, "lowest_mixture_of_other_formulas": [{"formula": "BaRuSi", "space_group": "P4/nmm", "share_of_atoms": 0.714, "formation_energy_eV_per_atom": -0.629, "structure_is_from": "OQMD"}, {"formula": "BaC6", "space_group": "P6_3/mmc", "share_of_atoms": 0.167, "formation_energy_eV_per_atom": -0.142, "structure_is_from": "the Materials Project"}, {"formula": "BaRu2Si2", "space_group": "Fddd", "share_of_atoms": 0.119, "formation_energy_eV_per_atom": -0.72, "structure_is_by_analogy": true}], "energy_above_that_mixture_meV_per_atom": 58}, "notes_on_the_results": {"notes": ["The strongest bonds, judged by their lengths, form a three-dimensional network, which would be layers without the Ba–Si bonds of 3.68 Å or more.", "The formation energy is relative to bcc Ba, hcp Ru, diamond Si and graphite.", "No moments survive from a start with parallel spins."]}, "run_times": {"relaxation_and_ground_state": ["The learned potential PET-MAD, first guess at the structure, which DFT may not use (7 atoms): 12 s on 4 vCPUs (AMD EPYC).", "r²SCAN single point, 3 runs (7 atoms): from 8 s (225 k-points, light settings) to 26 s (225 k-points, spin-polarised, light settings) on 4 vCPUs, summing to 53 s.", "r²SCAN single point (7 atoms, 640 k-points): 9 s on 16 vCPUs (AMD EPYC).", "r²SCAN relaxation (7 atoms, 240 k-points, 5 steps): 10 s on 16 vCPUs (AMD EPYC).", "r²SCAN single point with band energies (7 atoms, 288 k-points, bands at 377 k-points): 14 s on 16 vCPUs (AMD EPYC).", "Together these used 13 vCPU-minutes."]}}